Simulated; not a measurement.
{"molecule": "Hf(OMe)4(NCMe)", "what": "How (acetonitrile)tetramethoxohafnium ionises, takes up an electron and breaks into ions, in the gas", "formula": "C6H15HfNO4", "ligands": {"OMe": "methoxo", "NCMe": "acetonitrile"}, "about": "Each species is calculated as one molecule in vacuum, in its lowest form found. Molecules are chosen to fill series, and some have never been made.", "series": ["The ions of Hf(NCMe)X4, in the gas", "The ions of Hf(OMe)4L (L neutral), in the gas", "Ions by the loss of X from Hf(NCMe)X4, in the gas", "Ions by the loss of OMe from Hf(OMe)4L (L neutral), in the gas", "Ions by the loss of NCMe from Hf(NCMe)X4, in the gas", "Ions by the loss of L from Hf(OMe)4L (L neutral), in the gas"], "method": {"program": "PySCF 2.15.1, with density fitting. Our own code converges most of its orbitals, by direct minimisation, moves the atoms, and does some of its sums in a faster order.", "structures": "Relaxed in ωB97X-D3(BJ) and def2-TZVP (def2-SVP on C and H past 12 atoms), with core potentials beyond Kr, and with diffuse s and p functions for an anion. Differences of its forces gave the harmonic vibrations. Hirshfeld's charges and spins rest on spherical, spin-restricted Hartree–Fock atoms in their ground configurations, with fractional fillings.", "search": "A neutral's shapes, conformers and spins were searched with the learned potential OrbMol-v2, and then with DFT. Each ion was relaxed in its likely spins, first in def2-SVP, from the neutral's structure, from forms that the potential proposed and, with up to 8 atoms, from stretched and bent ones. It's the lowest form that any start reached, even if its bonds changed. Other isomers weren't searched for, and may lie lower. Anions were also given a start with an acetonitrile bound side-on. For Hf(OMe)3(NCMe) the neutral was also given a start with its acetonitrile side-on, and the ions started from an earlier search's forms too. DFT then also relaxed Hf(OMe)3(NCMe)⁻ from the potential's forms with an acetonitrile split into CH3 and CN on the metal. No neutral had such a start, so an affinity to one of those forms includes the energy of its change of bonds. Whatever its spin, such a further form is given only if, with the shared terms, it's over 0.05 eV below the first in ωB97M-V, and below it in another functional too.", "energies": "Differences of single points on those structures, with all electrons and scalar relativity (X2C), in x2c-TZVPPall with diffuse s, p and d functions (on H, x2c-TZVPall with a diffuse s). Each electronic state is the lowest found in ωB97X-D3(BJ), and the other methods start from it. Open shells are unrestricted, and so is a singlet where that was found to lower it. The main method is ωB97M-V, whose VV10 term is added after convergence, and B2GP-PLYP is a double hybrid. Each species has the spin that is lowest in ωB97M-V, unless all three other functionals put another lower. PBE0, and r²SCAN more so, tend to spread a hole or an extra electron too widely, which makes such ions too stable. An anion counts only if it holds its electron, in ωB97M-V and at its own structure, since the energy of one that doesn't depends on the basis.", "shared_terms": "Every method's value includes the same spin–orbit shift, from two-component X2C with Boettger's screening, in a split-valence basis, with 30% exact and 70% non-collinear Slater exchange, whose spin part is scaled where a transition metal's spin would otherwise change. In tests that scaling itself lowered a state by up to 0.14 eV (2% of an ionisation energy), and which states had it isn't recorded. The shift can also miss much of a degenerate level's lowering, which matters most in small radicals of heavy metals. Adiabatic values and thresholds are for 0 K, with the same unscaled zero-point energies. Vertical ones have none. An affinity is positive where the anion lies below the neutral.", "neutrals_whose_search_was_refined_in_PBE0-D3(BJ)_in_dft": ["Hf(OMe)4(NCMe)", "OCH3", "Hf(OMe)4", "MeCN"]}, "checks_against_measurements": ["On 24 measured vertical ionisation energies of transition metals' compounds (d⁰ and d¹⁰ halides and oxides, metallocenes and two carbonyls), ωB97M-V is off by a mean of 0.22 eV (2.3%), which passes the limit of 5% that was set beforehand, as do its trends. It had no case like this one, so this counts as unchecked.", "On 23 measured adiabatic ionisation energies of transition metals' compounds (small oxides, carbonyls, Cp compounds and three monofluorides), ωB97M-V is off by a mean of 0.22 eV (2.9%), which passes the limit of 5% that was set beforehand, as do its trends. It had no case like this one, so this counts as unchecked.", "On 36 measured adiabatic electron affinities of transition metals' compounds (mostly oxides and carbonyls, with only two halides), ωB97M-V is off by a mean of 0.20 eV (9.8%), which passes the limit of 12% that was set beforehand, as do its trends. It had no case like this one, so this counts as unchecked.", "On 14 measured vertical detachment energies (two thirds of them of metal halides' closed-shell anions), ωB97M-V is off by a mean of 0.13 eV (2.7%), but that is too few to judge. It gave no value for 1 more. Its mean signed error is -2.0%, and its largest is 0.22 eV. Its differences between related molecules are 17% off, and 5 of the 5 that are clearly not zero have the right sign. The other methods' mean errors are PBE0-D3(BJ) 11.1% on 14, r²SCAN-D4 15.0% on 14, B2GP-PLYP-D3(BJ) 5.4% on 14, CCSD(T) 1.2% on 14.", "On 16 measured thresholds of dissociative ionisation (of halomethanes, three hydrides and three carbonyls), ωB97M-V is off by a mean of 0.25 eV (2.1%), which passes the limit of 3% that was set beforehand, as do its trends. It had no case like this one, so this counts as unchecked.", "Vertical affinities and the other thresholds have no check of their own."], "check_of_the_search": "120 of these molecules, of up to 25 atoms, were drawn at random and calculated again from other starts, with twice the search. Of 63 main-group ones, 59 kept their ionisation energies and adiabatic affinity within 0.05 eV (about 0.5% of an ionisation energy), and in 1 a value changed by over 0.2 eV or only one search found the ion. Of 57 with a transition metal, 54 kept their ionisation energies and adiabatic affinity within 0.05 eV (about 0.5% of an ionisation energy), and in none a value changed by over 0.2 eV or only one search found the ion.", "check_in_a_second_code": "Psi4 1.11 repeated ωB97M-V's single points for 56 small molecules drawn at random, from its own first guess and with no search for the electronic state. Of 99 adiabatic ionisation energies and affinities, 88 agree within 0.02 eV (about 0.2% of an ionisation energy, or 1% of an affinity), and 9 differ by over 0.1 eV. In 8 of those Psi4's total energies are the higher, as they would be if it stopped in a higher state. The median difference is 0.3 meV. ", "ionisation": {"vertical_ionisation_energy": {"eV": {"ωB97M-V": 9.03, "PBE0-D3(BJ)": 8.4, "r²SCAN-D4": 7.92, "B2GP-PLYP-D3(BJ)": 8.93}, "agreement": "They agree on its sign, and span 1.11 eV (12% of ωB97M-V's).", "of_which_eV": {"spin–orbit": 0.0}}, "adiabatic_ionisation_energy": {"eV": {"ωB97M-V": 7.9, "PBE0-D3(BJ)": 7.72, "r²SCAN-D4": 7.6, "B2GP-PLYP-D3(BJ)": 7.93}, "agreement": "They agree on its sign, and span 0.33 eV (4% of ωB97M-V's).", "of_which_eV": {"zero-point": -0.02, "spin–orbit": 0.01}}, "the_ion's_relaxation_from_the_neutral's_structure_in_ωB97M-V_eV": -1.11, "the_orbital_that_is_emptied_in_ωB97M-V": {"percent_on": {"O 2p": 79, "H 1s": 14, "C 2p": 5}, "rms_radius_Å": 2.2, "without_that_electron_it_is_a": "doublet"}}, "attachment": {"adiabatic_electron_affinity": {"eV": {"ωB97M-V": 0.26, "PBE0-D3(BJ)": 0.39, "r²SCAN-D4": 0.51, "B2GP-PLYP-D3(BJ)": 0.2}, "agreement": "They agree on its sign, and span 0.31 eV (119% of ωB97M-V's).", "of_which_eV": {"zero-point": 0.08, "spin–orbit": -0.03}}, "anion's_vertical_detachment_energy": {"eV": {"ωB97M-V": 2.19, "PBE0-D3(BJ)": 2.25, "r²SCAN-D4": 2.18, "B2GP-PLYP-D3(BJ)": 2.02}, "agreement": "They agree on its sign, and span 0.23 eV (11% of ωB97M-V's).", "of_which_eV": {"spin–orbit": 0.0}}, "the_extra_electron's_orbital_in_the_relaxed_anion_in_ωB97M-V": {"percent_on": {"C 2p": 35, "N 2p": 33, "C 2s": 12, "Hf 5d": 5, "H 1s": 5, "beyond the free atoms' filled and partly filled shells": 8}, "rms_radius_Å": 1.9, "without_that_electron_it_is_a": "singlet"}, "notes": ["At the neutral's structure, Hf(OMe)4(NCMe)⁻ isn't bound in these calculations, so no vertical affinity is given.", "With its dipole of 6.7 D in ωB97M-V, the neutral probably does hold an electron at its own structure, in a diffuse orbital, by up to a few tenths of an eV."]}, "breaking": {"a_threshold_is": "The least energy that an electron has to bring, for two parts at rest in their lowest forms. An ion can appear later than that, since no barrier or rate of breaking is calculated, and attachment happens only at the molecule's resonances, which aren't calculated either. A negative threshold means that the step gives out energy. To break a bond into neutrals or an ion pair, an electron usually has to excite the molecule first, which can take several eV more than the energy given. Only the breaks that are listed were calculated, and another, such as one within a ligand or the loss of H2 or HX, may need less.", "breaks": [{"parts": [{"species": "Hf(OMe)3(NCMe)", "name": "(acetonitrile)trimethoxohafnium", "spins": {"Hf(OMe)3(NCMe)": "doublet", "Hf(OMe)3(NCMe)⁺": "singlet", "Hf(OMe)3(NCMe)⁻": "singlet"}, "in_ωB97M-V_eV": {"adiabatic ionisation energy": 4.64, "adiabatic electron affinity, to Hf(OMe)3(NCMe)⁻ (rearranged)": 2.55}, "notes": ["Hf(OMe)3(NCMe) has 1 further Hf–C contact at a bonding distance (2.37 Å).", "Hf(OMe)3(NCMe)⁻ has 1 stretched or broken C–C bond (4.17 Å) and 1 new Hf–C contact at a bonding distance (2.27 Å).", "In ωB97M-V a singlet form of Hf(OMe)3(NCMe)⁻ with no acetonitrile split lies 1.08 eV higher at 0 K, and gives an affinity of 1.47 eV."]}, {"species": "OCH3", "name": "methoxy radical", "spins": {"OCH3": "doublet", "OCH3⁺": "singlet", "OCH3⁻": "singlet"}, "in_ωB97M-V_eV": {"adiabatic ionisation energy, to OCH3⁺ (rearranged)": 7.17, "adiabatic electron affinity": 1.46}, "notes": ["OCH3⁺ has 1 stretched or broken C–H bond (1.89 Å) and 1 new O–H contact at a bonding distance (0.98 Å).", "In the search's def2-SVP, the lowest form with the neutral's bonds is a triplet 3.5 eV higher, which may not be a minimum."]}], "thresholds": [{"bond dissociation energy at 0 K": "Hf(OMe)4(NCMe) → Hf(OMe)3(NCMe) + OCH3", "eV": {"ωB97M-V": 4.21, "PBE0-D3(BJ)": 3.88, "r²SCAN-D4": 3.87, "B2GP-PLYP-D3(BJ)": 4.32}, "agreement": "They agree on its sign, and span 0.45 eV (11% of ωB97M-V's).", "of_which_eV": {"zero-point": -0.14, "spin–orbit": 0.0}}, {"dissociative ionisation": "e⁻ + Hf(OMe)4(NCMe) → Hf(OMe)3(NCMe)⁺ + OCH3 + 2 e⁻", "eV": {"ωB97M-V": 8.84, "PBE0-D3(BJ)": 8.64, "r²SCAN-D4": 8.66, "B2GP-PLYP-D3(BJ)": 8.86}, "agreement": "They agree on its sign, and span 0.22 eV (2% of ωB97M-V's).", "of_which_eV": {"zero-point": -0.08, "spin–orbit": -0.01}, "dissociation_energy_of_Hf(OMe)4(NCMe)⁺_into_these_in_ωB97M-V_eV": 0.94}, {"dissociative ionisation": "e⁻ + Hf(OMe)4(NCMe) → Hf(OMe)3(NCMe) + OCH3⁺ (rearranged) + 2 e⁻", "eV": {"ωB97M-V": 11.38, "PBE0-D3(BJ)": 11.25, "r²SCAN-D4": 11.31, "B2GP-PLYP-D3(BJ)": 11.49}, "agreement": "They agree on its sign, and span 0.24 eV (2% of ωB97M-V's).", "of_which_eV": {"zero-point": -0.03, "spin–orbit": 0.0}, "dissociation_energy_of_Hf(OMe)4(NCMe)⁺_into_these_in_ωB97M-V_eV": 3.48}, {"dissociative attachment": "e⁻ + Hf(OMe)4(NCMe) → Hf(OMe)3(NCMe)⁻ (rearranged) + OCH3", "eV": {"ωB97M-V": 1.66, "PBE0-D3(BJ)": 1.78, "r²SCAN-D4": 1.69, "B2GP-PLYP-D3(BJ)": 1.89}, "agreement": "They agree on its sign, and span 0.23 eV (14% of ωB97M-V's).", "of_which_eV": {"zero-point": -0.29, "spin–orbit": 0.04}, "dissociation_energy_of_Hf(OMe)4(NCMe)⁻_into_these_in_ωB97M-V_eV": 1.92}, {"dissociative attachment": "e⁻ + Hf(OMe)4(NCMe) → Hf(OMe)3(NCMe) + OCH3⁻", "eV": {"ωB97M-V": 2.74, "PBE0-D3(BJ)": 2.51, "r²SCAN-D4": 2.48, "B2GP-PLYP-D3(BJ)": 2.82}, "agreement": "They agree on its sign, and span 0.34 eV (12% of ωB97M-V's).", "of_which_eV": {"zero-point": -0.17, "spin–orbit": 0.0}, "dissociation_energy_of_Hf(OMe)4(NCMe)⁻_into_these_in_ωB97M-V_eV": 3.0}, {"ion pair": "e⁻ + Hf(OMe)4(NCMe) → Hf(OMe)3(NCMe)⁺ + OCH3⁻ + e⁻", "eV": {"ωB97M-V": 7.38, "PBE0-D3(BJ)": 7.27, "r²SCAN-D4": 7.27, "B2GP-PLYP-D3(BJ)": 7.36}, "agreement": "They agree on its sign, and span 0.11 eV (1% of ωB97M-V's).", "of_which_eV": {"zero-point": -0.1, "spin–orbit": -0.01}}]}, {"parts": [{"species": "Hf(OMe)4", "name": "tetramethoxohafnium", "spins": {"Hf(OMe)4": "singlet", "Hf(OMe)4⁺": "doublet", "Hf(OMe)4⁻": "doublet"}, "in_ωB97M-V_eV": {"adiabatic ionisation energy": 9.12, "adiabatic electron affinity": -0.78}}, {"species": "MeCN", "name": "acetonitrile", "spins": {"MeCN": "singlet", "MeCN⁺": "doublet"}, "in_ωB97M-V_eV": {"adiabatic ionisation energy": 11.86}, "notes": ["No form of MeCN⁻ was found that holds its electron and lies less than 1 eV above MeCN, in ωB97X-D3(BJ) and without zero-point energy."]}], "thresholds": [{"bond dissociation energy at 0 K": "Hf(OMe)4(NCMe) → Hf(OMe)4 + MeCN", "eV": {"ωB97M-V": 0.3, "PBE0-D3(BJ)": 0.28, "r²SCAN-D4": 0.32, "B2GP-PLYP-D3(BJ)": 0.32}, "agreement": "They agree on its sign, and span 0.04 eV (13% of ωB97M-V's).", "of_which_eV": {"zero-point": -0.02, "spin–orbit": -0.02}}, {"dissociative ionisation": "e⁻ + Hf(OMe)4(NCMe) → Hf(OMe)4⁺ + MeCN + 2 e⁻", "eV": {"ωB97M-V": 9.43, "PBE0-D3(BJ)": 9.21, "r²SCAN-D4": 9.07, "B2GP-PLYP-D3(BJ)": 9.5}, "agreement": "They agree on its sign, and span 0.43 eV (5% of ωB97M-V's).", "of_which_eV": {"zero-point": -0.07, "spin–orbit": 0.0}, "dissociation_energy_of_Hf(OMe)4(NCMe)⁺_into_these_in_ωB97M-V_eV": 1.52}, {"dissociative ionisation": "e⁻ + Hf(OMe)4(NCMe) → Hf(OMe)4 + MeCN⁺ + 2 e⁻", "eV": {"ωB97M-V": 12.17, "PBE0-D3(BJ)": 12.06, "r²SCAN-D4": 12.0, "B2GP-PLYP-D3(BJ)": 12.39}, "agreement": "They agree on its sign, and span 0.39 eV (3% of ωB97M-V's).", "of_which_eV": {"zero-point": -0.16, "spin–orbit": -0.02}, "dissociation_energy_of_Hf(OMe)4(NCMe)⁺_into_these_in_ωB97M-V_eV": 4.26}, {"dissociative attachment": "e⁻ + Hf(OMe)4(NCMe) → Hf(OMe)4⁻ + MeCN", "eV": {"ωB97M-V": 1.08, "PBE0-D3(BJ)": 0.98, "r²SCAN-D4": 0.93, "B2GP-PLYP-D3(BJ)": 1.15}, "agreement": "They agree on its sign, and span 0.22 eV (20% of ωB97M-V's).", "of_which_eV": {"zero-point": -0.09, "spin–orbit": 0.06}, "dissociation_energy_of_Hf(OMe)4(NCMe)⁻_into_these_in_ωB97M-V_eV": 1.34}, {"ion pair": "e⁻ + Hf(OMe)4(NCMe) → Hf(OMe)4⁻ + MeCN⁺ + e⁻", "eV": {"ωB97M-V": 12.94, "PBE0-D3(BJ)": 12.77, "r²SCAN-D4": 12.61, "B2GP-PLYP-D3(BJ)": 13.21}, "agreement": "They agree on its sign, and span 0.60 eV (5% of ωB97M-V's).", "of_which_eV": {"zero-point": -0.23, "spin–orbit": 0.06}}]}], "notes": ["In ωB97M-V the lowest dissociative ionisation here is e⁻ + Hf(OMe)4(NCMe) → Hf(OMe)3(NCMe)⁺ + OCH3 + 2 e⁻, at 8.84 eV. It's the lowest in the other methods too.", "In ωB97M-V the lowest dissociative attachment here is e⁻ + Hf(OMe)4(NCMe) → Hf(OMe)4⁻ + MeCN, at 1.08 eV. It's the lowest in the other methods too."]}, "structures": [{"species": "Hf(OMe)4(NCMe)", "spin": "singlet", "in_ωB97X-D3(BJ)": {"parts": [{"part": "Hf", "count": 1, "Hirshfeld_charge_e": 0.79}, {"part": "OMe", "count": 2, "distances_Å": {"Hf–O": 1.96}, "Hirshfeld_charge_e": -0.26}, {"part": "OMe", "count": 1, "distances_Å": {"Hf–O": 1.937}, "Hirshfeld_charge_e": -0.23}, {"part": "OMe", "count": 1, "distances_Å": {"Hf–O": 1.973}, "Hirshfeld_charge_e": -0.26}, {"part": "NCMe", "count": 1, "distances_Å": {"Hf–N": 2.478}, "Hirshfeld_charge_e": 0.23}], "angles_degrees": {"N–Hf–O": [78, 79, 80, 177], "O–Hf–O": [99, 102, 116, 117]}, "zero_point_energy_eV": 5.786, "atoms_Å": "Hf 0.000 0.000 0.000; C -2.026 -0.950 2.405; O -0.945 -0.638 1.594; H -1.943 -0.452 3.389; H -2.985 -0.631 1.949; H -2.089 -2.039 2.585; C 3.124 -0.665 0.863; O 1.830 -0.502 0.389; H 3.660 0.302 0.899; H 3.124 -1.092 1.883; H 3.701 -1.347 0.211; C -0.226 3.230 -0.558; O 0.161 1.939 -0.229; H -1.301 3.278 -0.827; H 0.351 3.613 -1.420; H -0.063 3.923 0.289; C 0.478 -1.921 -2.455; O -0.263 -1.052 -1.648; H 1.501 -2.076 -2.064; H 0.565 -1.522 -3.484; H -0.014 -2.909 -2.522; C -4.774 1.176 -1.291; C -3.406 0.847 -0.897; N -2.333 0.585 -0.596; H -5.028 0.641 -2.217; H -5.471 0.876 -0.495; H -4.861 2.258 -1.460"}}, {"species": "Hf(OMe)4(NCMe)⁺", "spin": "doublet", "⟨S²⟩_in_ωB97M-V": 0.75, "starts_relaxed": {"by the learned potential": 36, "by DFT": 3}, "in_ωB97X-D3(BJ)": {"parts": [{"part": "Hf", "count": 1, "Hirshfeld_charge_e": 0.84, "Hirshfeld_spin": 0.0}, {"part": "OMe", "count": 1, "distances_Å": {"Hf–O": 1.906}, "Hirshfeld_charge_e": -0.15, "Hirshfeld_spin": 0.0}, {"part": "OMe", "count": 1, "distances_Å": {"Hf–O": 2.27}, "Hirshfeld_charge_e": 0.28, "Hirshfeld_spin": 0.94}, {"part": "OMe", "count": 1, "distances_Å": {"Hf–O": 1.916}, "Hirshfeld_charge_e": -0.17, "Hirshfeld_spin": 0.01}, {"part": "OMe", "count": 1, "distances_Å": {"Hf–O": 1.919}, "Hirshfeld_charge_e": -0.15, "Hirshfeld_spin": 0.04}, {"part": "NCMe", "count": 1, "distances_Å": {"Hf–N": 2.298}, "Hirshfeld_charge_e": 0.35, "Hirshfeld_spin": 0.0}], "angles_degrees": {"N–Hf–O": [93, 175], "O–Hf–O": [82, 89, 90, 119, 121]}, "zero_point_energy_eV": 5.765, "atoms_Å": "Hf 0.000 0.000 0.000; C -1.239 -1.046 2.886; O -0.768 -0.568 1.649; H -1.476 -0.204 3.556; H -2.149 -1.649 2.736; H -0.474 -1.678 3.364; C 3.249 -0.067 0.295; O 2.061 -0.591 0.744; H 3.137 0.652 -0.531; H 3.703 0.438 1.180; H 3.949 -0.895 0.066; C 1.022 3.151 -0.228; O 0.618 1.806 -0.171; H 0.147 3.807 -0.365; H 1.714 3.310 -1.072; H 1.529 3.441 0.708; C 0.763 -2.230 -2.343; O 0.427 -1.256 -1.386; H 1.517 -2.923 -1.934; H 1.173 -1.753 -3.248; H -0.129 -2.813 -2.621; C -4.362 1.059 -1.968; C -3.064 0.745 -1.385; N -2.043 0.498 -0.927; H -4.375 0.742 -3.020; H -5.147 0.527 -1.412; H -4.535 2.143 -1.906"}}, {"species": "Hf(OMe)4(NCMe)⁻", "spin": "doublet", "⟨S²⟩_in_ωB97M-V": 0.75, "starts_relaxed": {"by the learned potential": 36, "by DFT": 4}, "in_ωB97X-D3(BJ)": {"parts": [{"part": "Hf", "count": 1, "Hirshfeld_charge_e": 0.79, "Hirshfeld_spin": 0.07}, {"part": "OMe", "count": 1, "distances_Å": {"Hf–O": 2.022}, "Hirshfeld_charge_e": -0.33, "Hirshfeld_spin": 0.01}, {"part": "OMe", "count": 3, "distances_Å": {"Hf–O": 2.004}, "Hirshfeld_charge_e": -0.34, "Hirshfeld_spin": 0.01}, {"part": "NCMe", "count": 1, "distances_Å": {"Hf–N": 2.17}, "Hirshfeld_charge_e": -0.43, "Hirshfeld_spin": 0.91}], "angles_degrees": {"N–Hf–O": [83, 84, 123, 124], "O–Hf–O": [91, 92, 96, 113, 167]}, "zero_point_energy_eV": 5.71, "atoms_Å": "Hf 0.000 0.000 0.000; C -1.594 1.869 -2.146; O -1.346 1.115 -1.017; H -2.447 1.462 -2.731; H -1.853 2.920 -1.888; H -0.716 1.905 -2.822; C -2.629 -1.688 -0.187; O -1.293 -1.523 0.157; H -3.255 -1.872 0.711; H -3.038 -0.798 -0.705; H -2.763 -2.562 -0.860; C -0.853 2.358 1.876; O -0.075 1.250 1.565; H -0.219 3.245 2.088; H -1.468 2.176 2.782; H -1.542 2.626 1.050; C 2.911 -1.389 0.428; O 1.600 -1.017 0.637; H 3.578 -1.004 1.228; H 3.300 -1.005 -0.538; H 3.025 -2.495 0.415; C 2.122 -0.123 -4.026; C 1.923 0.607 -2.709; N 1.207 0.331 -1.773; H 1.859 0.541 -4.866; H 1.502 -1.040 -4.079; H 3.183 -0.395 -4.147"}}], "run_times": ["ωB97X-D3(BJ) relaxations of a neutral species, with its vibrations, and its single points in four functionals and with spin–orbit coupling, and its ions at that structure, its Hartree–Fock orbitals and its dipole in small fields, in PySCF, 3 runs (21 to 27 atoms): 1,127 to 4,138 s each on 16 vCPUs (AMD EPYC).", "search over the ions' shapes, conformers and spins, with the learned potential OrbMol-v2, 5 runs (5 to 27 atoms): 21 to 213 s each on 4 vCPUs (AMD EPYC, Intel Xeon).", "ωB97X-D3(BJ) relaxations of a cation, with its vibrations, and its single points in four functionals and with spin–orbit coupling, in PySCF, 3 runs (21 to 27 atoms): 973 to 3,181 s each on 16 vCPUs (AMD EPYC).", "ωB97X-D3(BJ) relaxations of an anion, with its vibrations, and its single points in four functionals and with spin–orbit coupling, in PySCF, 3 runs (21 to 27 atoms): 2,236 to 3,808 s each on 16 vCPUs (AMD EPYC, Intel Xeon).", "search over shapes, conformers and spins, with the learned potential OrbMol-v2 (22 atoms): 89 s on 4 vCPUs (AMD EPYC).", "ωB97X-D3(BJ) relaxations of an anion, with its vibrations, and its single points in four functionals and with spin–orbit coupling, in PySCF, 2 runs (22 atoms): 1,474 to 1,813 s each on 8 vCPUs (AMD EPYC).", "ωB97X-D3(BJ) relaxations of a neutral species, with its vibrations, and its single points in four functionals and with spin–orbit coupling, and its ions at that structure, its Hartree–Fock orbitals and its dipole in small fields, in PySCF, 2 runs (5 to 6 atoms): 64 to 127 s each on 4 vCPUs (AMD EPYC).", "ωB97X-D3(BJ) relaxations of a cation, with its vibrations, and its single points in four functionals and with spin–orbit coupling, in PySCF, 2 runs (5 to 6 atoms): 71 to 126 s each on 4 vCPUs (AMD EPYC).", "ωB97X-D3(BJ) relaxations of an anion, with its vibrations, and its single points in four functionals and with spin–orbit coupling, in PySCF (5 atoms): 70 s on 4 vCPUs (AMD EPYC).", "ωB97X-D3(BJ) relaxations of an anion, in PySCF (6 atoms): 135 s on 4 vCPUs (AMD EPYC)."]}